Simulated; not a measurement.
{"step": "acac* → CH3CCHC(CH3)O* + O*", "abbreviations": {"acac": "acetylacetonate, C5H7O2"}, "face": "NiAl(110)", "about": "Part of a network of reactions for the thermal atomic layer deposition of NiAl on itself. The slab was cut from the crystal at rev-vdW-DF2's lattice (a = 2.881 Å), and is 6.2 Å thick, with its lowest 50% of atoms held and Al and Ni outermost. In rev-vdW-DF2 it had the lowest surface energy of 8 endings of 5 low-index faces that aren't polar, each in its smallest cell, at chemical potentials midway between those of the film's equilibria with its two neighbouring solids. In rev-vdW-DF2's tests of this slab with Cl, CO and an adatom, a finer k-mesh than the energies' moved an energy of adsorption by up to 0.02 eV (1.2%), a wider cell (where the site was the same) by 0.01 eV (1.1%), and more held layers by 0.04 eV (2.9%), where the percentages are of those energies' mean size.", "method": "Plane-wave PAW DFT in our DFT code. rev-vdW-DF2 made the structures and vibrations, from starts that learned potentials proposed, and r²SCAN+rVV10, optB88-vdW and RPBE are single points on those structures. optB88-vdW is close kin to rev-vdW-DF2, so their agreement shows little, and RPBE has no dispersion, so it binds large fragments too weakly. A star marks what is adsorbed. Each fragment is alone in its cell on a clean face, where a film that grows is crowded and rough. Energies are electronic, with no zero-point energy unless they say so. The slab is Al32Ni32, with its lowest 32 atoms held, in a cell of 0.94 nm² by 25 Å, with a dipole correction. Its k-mesh is 2×2 shifted for structures and 3×3 for energies, which are extrapolated from a Gaussian smearing of 0.2 eV. Each energy had a search for lower electronic states. rev-vdW-DF2's also tested for a magnet, and the other methods have spin only where it found one. Wavenumbers are with the slab held still, so by the reduced mass the stretch of a bond to one of its atoms is too low, by up to about half where that atom is much the lighter. Reactants and products are each at their lowest found, and apart, from runs that aren't among those timed here. Atoms count as bonded within 1.22 times the sum of their covalent radii plus 0.1 Å, and hollows of different stacking aren't told apart.", "search": "The learned potential PET-MAD began 18 scans and 40 guesses with the bonds half made, and refined the lowest, which it also tried at 24 other places. Another learned potential climbed from 32 copies of the lowest tops. DFT tried 2 of the lowest paths, and a lower one may exist. Moves between sites and conformers are taken to be faster than the step. One calculator jumped between all these structures, which is the likely cause of any warning on its trajectory's energy.", "known_errors": ["Against 15 barriers of small molecules on Ru, Rh, Ir and NiAl, derived from measurements (three are those of functionals that match molecular beams, one of them RPBE), the mean absolute error was 0.41 eV (46% of the mean size) in rev-vdW-DF2, 0.50 (55%) in r²SCAN+rVV10, 0.35 (39%) in optB88-vdW and 0.16 (18%) in RPBE. On average rev-vdW-DF2 put the 7 from the gas 0.56 eV (77%) too low, the 5 splittings on the surface 0.29 eV (31%) too low and the 3 recombinations 0.28 eV (22%) too high. In rev-vdW-DF2, 29 differences between them of over 0.2 eV (0.87 on average) were 58% off, and 86% had the right sign. So rev-vdW-DF2 missed our pass mark (0.2 eV and 25%, with differences under 50% off and 85% right in sign). RPBE met it. Trends between faces are barely tested. No measured case had a halogen, a precursor or a large ligand, or was on Mo or a silicide.", "A random 162 steps were searched again on PET-MAD alone, about three times as hard and from another seed. In rev-vdW-DF2 its top was over 0.1 eV lower (about 14% of a typical barrier) in 24, and that much higher in 11. Only 10 of the lower ones were converged saddles that lead to the products, and those were at most 0.5 eV lower.", "As a test of the program alone, VASP made r²SCAN+rVV10 single points on the same structures for 1099 steps of smaller fragments without spin. Its barriers differed from our DFT code's by a mean 0.004 eV (0.6% of their mean size), and by at most 0.03."], "outcome": "The top is a saddle that was converged on DFT's forces, with a negative curvature along its mode. DFT relaxations from its two sides gave the structures before and after it. Those could stop at 0.05 eV/Å, so either may be a shelf and no true minimum.", "top_above_the_reactants_eV": {"rev-vdW-DF2": 0.59, "r²SCAN+rVV10": 0.52, "optB88-vdW": 0.58, "RPBE": 1.25, "range": "0.73 eV, 99% of their mean size (0.07 eV without RPBE)"}, "reaction_energy_eV": {"rev-vdW-DF2": -0.13, "r²SCAN+rVV10": -0.24, "optB88-vdW": -0.11, "RPBE": 0.7, "range": "0.94 eV, 319% of their mean size (0.13 eV without RPBE)", "signs": "differ, but only by RPBE's"}, "rates": {"about": "By transition-state theory, at kT/h over the highest in free energy of the top and the two sides, with no tunnelling, diffusion or count of equivalent paths. Where two fragments meet, a constant is per site, and is to be multiplied by both coverages. The adsorbate's atoms vibrate harmonically on a rigid slab, with imaginary modes and those under 50 cm⁻¹ raised to that, which understates the entropy of what is loosely bound.", "°C": [200, 300, 400], "forward": {"rev-vdW-DF2_zero_point_change_to_the_top_eV": -0.08, "rev-vdW-DF2_prefactor_over_the_top_at_300_°C_per_s": "1.7e+11", "log10_rate_constant_per_s": {"rev-vdW-DF2": [5.8, 6.7, 7.4], "r²SCAN+rVV10": [6.5, 7.3, 7.9], "optB88-vdW": [5.9, 6.9, 7.5], "RPBE": [-1.3, 0.9, 2.5], "range": [7.8, 6.4, 5.4], "range_without_RPBE": [0.7, 0.6, 0.5]}}, "backward": {"rev-vdW-DF2_zero_point_change_to_the_top_eV": 0.0, "rev-vdW-DF2_prefactor_over_the_top_at_300_°C_per_s": "4.5e+13", "log10_rate_constant_per_s": {"rev-vdW-DF2": [5.8, 7.2, 8.2], "r²SCAN+rVV10": [5.4, 6.9, 8.0], "optB88-vdW": [6.3, 7.6, 8.5], "RPBE": [7.7, 8.8, 9.5], "range": [2.3, 1.9, 1.5], "range_without_RPBE": [0.9, 0.7, 0.5]}}}, "in_rev-vdW-DF2": {"apart": {"acac*": "O to 1 Al (×2)", "CH3CCHC(CH3)O*": "C to 1 Al and 1 Ni; C to 1 Ni (×2); O to 2 Al", "O*": "O to 2 Al and 1 Ni"}, "along_the_path": {"before": {"eV_against_the_top_on_the_structures_mesh": -0.36, "parting_C5–O6_Å": 1.48, "bonded": "C to 1 Ni; O to 2 Al (×2)"}, "top": {"eV_against_the_top_on_the_structures_mesh": 0.0, "parting_C5–O6_Å": 2.04, "bonded": "C to 1 Ni; O to 2 Al; O to 2 Al and 1 Ni"}, "after": {"eV_against_the_top_on_the_structures_mesh": -0.52, "parting_C5–O6_Å": 3.15, "bonded": "C to 1 Ni; O to 2 Al and 1 Ni; O to 1 Al"}}, "at_the_top": {"bonds_to_the_slab_Å": {"C5–Ni(s)": [1.93], "O6–Al(s)": [1.82, 1.82], "O14–Al(s)": [1.92, 2.12], "O14–Ni(s)": [2.16]}, "own_bonds_Å": {"C1–C5": 1.51, "C5–C7": 1.44, "C7–C9": 1.36, "C9–C10": 1.49, "C9–O14": 1.37}, "bader_charge_e": -2.27, "bader_charges_e": {"C1": 0.01, "C5": -0.08, "O6": -1.43, "C7": -0.01, "C9": 0.48, "C10": 0.03, "O14": -1.4}, "work_function_eV": {"clean": 4.89, "with_it": 3.97}, "d_band_centre_of_the_bonded_atoms_when_clean_eV": -1.53, "largest_move_of_a_slab_atom_Å": 0.4, "wavenumbers_cm-1": "286i 74 84 106 176 185 203 223 242 255 276 340 418 469 511 527 559 632 769 868 938 952 1008 1015 1043 1171 1185 1303 1328 1357 1396 1412 1417 1426 1566 2886 2916 2947 2964 2966 3023 3041", "structure_Å": "C1 0.00 0.00 2.76; H2 0.40 0.84 2.18; H3 -0.56 0.39 3.63; H4 0.88 -0.56 3.14; C5 -0.84 -0.95 1.94; O6 -2.25 0.31 1.19; C7 -1.58 -1.85 2.78; H8 -1.23 -1.96 3.81; C9 -2.72 -2.54 2.49; C10 -3.42 -3.49 3.39; H11 -2.86 -3.64 4.32; H12 -3.55 -4.46 2.89; H13 -4.43 -3.12 3.64; O14 -3.35 -2.35 1.28; Ni(s) -0.42 -1.12 0.06; Al(s) -3.17 -0.84 0.11; Al(s) -1.46 1.47 0.04; Al(s) -4.79 -3.27 0.03; Ni(s) -2.23 -3.38 -0.24"}}, "run_times": ["a search for a fragment's poses with the learned potential PET-MAD (78 atoms): 501 s on 16 vCPUs (AMD EPYC).", "a search for a step's saddles with the learned potential PET-MAD (78 atoms): 1,295 s on 16 vCPUs (AMD EPYC).", "rev-vdW-DF2 search for a saddle and its ends in our DFT code, with the learned potential PET-MAD choosing the steps (78 atoms): 430 s on 16 vCPUs (AMD EPYC).", "rev-vdW-DF2 relaxation of a slab in our DFT code (64 atoms): 23 s on 16 vCPUs (AMD EPYC).", "rev-vdW-DF2 single point on a slab in our DFT code, with a search for lower electronic states, 3 runs (64 to 78 atoms): 12 to 237 s each on 16 vCPUs (AMD EPYC).", "r²SCAN+rVV10 single point on a slab in our DFT code, with a search for lower electronic states, 2 runs (64 to 78 atoms): 68 to 149 s each on 16 vCPUs (AMD EPYC).", "optB88-vdW single point on a slab in our DFT code, with a search for lower electronic states, 2 runs (64 to 78 atoms): 25 to 50 s each on 16 vCPUs (AMD EPYC).", "RPBE single point on a slab in our DFT code, with a search for lower electronic states, 2 runs (64 to 78 atoms): 17 to 26 s each on 16 vCPUs (AMD EPYC).", "searches for saddles and their ends with a learned potential, and not DFT (78 atoms): 27 s on one shared H100.", "rev-vdW-DF2 force constants of an adsorbate by finite differences in our DFT code, 3 runs (78 atoms): 275 to 402 s each on 16 vCPUs (AMD EPYC)."]}